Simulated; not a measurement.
{"material": "amorphous SiO₂/largely crystalline HfO₂ with an oxide layer of 75% Cs and 25% Mg", "family": "dipole layers between amorphous silica and largely crystalline hafnia", "design": {"dopant": "Cs", "codopant": "Mg", "share": 25}, "added_cations_1e14_per_cm2": {"Cs": 5.44, "Mg": 1.81}, "method": "Learned potentials made this structure. NEP89 quenched the two films, and PET-MAD relaxed them, and then, with every mass set to 25 u, melted the middle of the stack at 5000 K, held it at 3200 K for 4.5 ps, cooled it to 1400 K in 9 ps and then to 100 K, and relaxed it. r²SCAN at 500 eV (PAW, Γ point, dipole correction) then relaxed it for up to 12 steps, towards 0.12 eV/Å. Atoms tagged 0 stayed where the potentials put them, and those tagged 2 moved as one body. The undoped stacks' and crystalline oxides' values were calculated beforehand in the DFT code, with the same PAW files. A threshold shift is the vacuum step of a blank, which is the same stack with a layer of HfO₂, less this stack's.", "check_against_measurements": "This method missed its check: for six elements, differences between mean shifts were 0.32 V off, where 0.25 was allowed and predicting no change gives 0.44. That supports a large change's direction, and not its size. The other quantities are unchecked. No measured shift was compared for Cs.", "limits": "There is no silicon channel, gate metal or fixed charge, and the layer was put at the interface by hand. The potentials have no explicit long-range electrostatics. PET-MAD's energies favour large dipoles more than r²SCAN's do, so it probably exaggerates differences between layers. The slab's free faces can set its gap. The melt's height is fixed by an assumed volume for each oxide, which the added thickness mostly repeats.", "note": "This is one small glass. Its step scatters from glass to glass by 0.6 to 1.2 V, depending on the layer, so only the mean of many is a prediction. A state's shares are as the DFT code divides it among the atoms, and another division would give other shares.", "zero_of_the_shifts": "The blank only adds HfO₂ to HfO₂, which should shift nothing, yet its vacuum step lies 0.26 ± 0.05 V from that of the stack with no layer, for an unknown cause. So the zero of these shifts is unsure by about that much, and those from the blank were mostly more negative than the measured ones.", "threshold_shift_of_all_cells_V": {"mean": -1.752, "standard_error": 0.116, "cells": 122, "mean_from_the_stack_with_no_layer": -1.481}, "r2SCAN": {"vacuum_step_hafnia_less_silica_eV": -0.252, "slab_gap_eV": 3.896, "highest_filled_state_shares": {"O": 0.93, "Si": 0.05, "Hf": 0.0, "Cs": 0.02, "Mg": 0.0}, "lowest_empty_state_shares": {"O": 0.62, "Si": 0.16, "Hf": 0.02, "Cs": 0.2, "Mg": 0.0}, "threshold_shift_V": -1.117, "largest_force_left_eV_per_angstrom": 0.087, "dopants": {"Cs": {"effective_coordination_number": 5.17, "oxygen_bond_angstrom": 3.073, "share_of_its_oxygens_on_Si": 0.7, "share_of_its_oxygens_on_Hf": 0.39}, "Mg": {"effective_coordination_number": 4.4, "oxygen_bond_angstrom": 1.993, "share_of_its_oxygens_on_Si": 0.11, "share_of_its_oxygens_on_Hf": 0.89}}, "Si_O_Si_bridges": 45, "oxygens_on_one_Si": 6, "O_O_bonds": 0}, "structure_from_the_learned_potentials": {"cell_angstrom": [10.5, 10.5, 30.0], "elements": "O O Si O O O O Si Si O O Si O O O Si O O Si Si Si O O Si O O O Si O O Si Si O O O O O Si Si O O O Si Si O O Si O O Si O O O O O O O O O Si O Si Si O O O O Si Si O O Si Hf O O O Hf Hf O O O Hf O Hf O Hf Hf O O Hf Hf O O O O Hf O O O O Hf Hf O Hf Hf O O O O O O O O O Hf Hf Hf Hf O O O O O Hf O O Hf O O O O Hf O O O Hf Hf O O O Hf O O O Cs Mg Cs Cs O Cs O O O O Cs Cs Mg", "tags": "1000101110101100011011011111001100111011010100010001010111100101000010001122121211112122222221222112121221121122111212221221111111121222112212211111111111111", "positions_angstrom": [[1.596, 1.698, 12.623], [0.514, 7.755, 8.044], [7.578, 5.099, 6.082], [5.448, 2.96, 7.437], [8.361, 9.406, 9.957], [6.96, 9.418, 5.865], [9.468, 7.951, 11.888], [9.411, 3.655, 12.56], [2.648, 0.548, 9.53], [1.35, 4.02, 5.498], [4.011, 9.068, 13.167], [0.034, 3.964, 6.482], [1.316, 1.398, 9.904], [5.618, 9.802, 11.219], [3.249, 5.728, 5.728], [6.077, 6.374, 8.336], [7.47, 6.648, 5.509], [9.986, 6.235, 9.904], [0.629, 1.499, 11.418], [3.808, 7.034, 6.492], [6.266, 3.175, 13.049], [7.845, 3.481, 12.826], [5.039, 7.69, 5.664], [9.719, 2.577, 15.398], [1.336, 6.811, 11.767], [10.109, 3.232, 13.936], [10.003, 2.749, 11.351], [4.982, 4.934, 10.702], [6.71, 7.757, 7.769], [0.316, 5.029, 7.674], [7.962, 0.336, 9.231], [4.054, 9.371, 11.63], [4.504, 6.445, 7.866], [2.979, 3.756, 7.569], [9.4, 1.026, 15.44], [3.206, 0.064, 10.955], [9.69, 5.285, 12.311], [4.164, 3.02, 8.394], [10.243, 6.556, 11.472], [10.29, 0.021, 11.528], [4.05, 3.232, 5.246], [2.052, 6.195, 9.368], [5.555, 2.891, 5.83], [9.074, 9.49, 11.437], [9.461, 0.794, 8.676], [3.743, 1.508, 8.802], [9.966, 0.881, 7.147], [7.398, 1.227, 10.469], [0.534, 10.145, 6.834], [2.902, 4.169, 5.978], [2.411, 9.718, 8.574], [5.974, 6.02, 9.937], [6.595, 4.036, 5.318], [5.717, 4.238, 11.915], [0.008, 2.388, 6.87], [6.055, 1.567, 12.659], [7.859, 10.021, 12.434], [3.686, 5.645, 11.371], [3.543, 8.076, 10.713], [0.559, 6.25, 8.685], [9.084, 4.483, 5.917], [6.673, 0.434, 11.693], [1.488, 8.949, 7.488], [4.489, 3.816, 9.713], [8.576, 0.774, 6.337], [6.12, 1.372, 5.655], [6.996, 5.216, 7.618], [7.029, 0.372, 6.591], [2.651, 6.75, 10.773], [2.605, 8.134, 6.602], [6.599, 0.377, 8.216], [6.583, 7.89, 6.145], [1.728, 1.955, 19.638], [2.885, 9.077, 21.072], [6.559, 5.544, 24.746], [1.64, 0.296, 22.94], [4.542, 3.885, 20.488], [2.751, 9.043, 23.222], [8.52, 3.903, 18.915], [9.417, 3.794, 22.742], [5.547, 3.489, 14.404], [1.806, 5.43, 19.373], [8.729, 0.915, 18.868], [9.658, 3.791, 20.657], [4.116, 2.046, 24.711], [1.868, 9.052, 18.883], [0.164, 0.293, 24.328], [4.17, 0.297, 22.746], [9.365, 2.046, 24.702], [2.754, 2.046, 23.231], [8.001, 5.543, 23.219], [9.364, 5.549, 24.698], [6.56, 9.039, 24.747], [5.37, 9.016, 20.283], [1.308, 2.044, 24.754], [5.415, 0.29, 24.331], [4.167, 3.793, 22.747], [0.807, 5.897, 17.745], [3.151, 0.371, 18.935], [6.886, 3.792, 22.94], [4.279, 7.374, 20.642], [5.414, 7.291, 24.325], [0.28, 2.086, 21.034], [5.415, 3.792, 24.332], [8.002, 2.043, 23.224], [8.257, 5.442, 21.154], [3.046, 5.503, 21.105], [1.637, 3.794, 22.941], [5.912, 3.906, 18.929], [8.593, 9.092, 21.059], [9.414, 7.293, 22.735], [6.887, 0.292, 22.937], [0.267, 5.574, 20.677], [0.245, 8.017, 19.483], [7.083, 2.203, 19.045], [0.162, 3.794, 24.33], [9.769, 7.652, 17.438], [2.751, 5.546, 23.225], [1.306, 5.546, 24.748], [9.418, 0.298, 22.74], [8.412, 6.833, 18.896], [4.165, 7.291, 22.741], [6.559, 2.04, 24.751], [4.341, 0.17, 20.603], [8.213, 2.121, 21.056], [0.718, 0.154, 19.536], [9.49, 0.418, 20.596], [5.499, 1.834, 20.336], [3.03, 2.016, 21.118], [3.012, 7.23, 19.045], [1.072, 8.78, 17.154], [0.162, 7.293, 24.322], [0.588, 3.607, 19.062], [1.634, 7.294, 22.93], [4.117, 9.042, 24.697], [8.001, 9.043, 23.217], [9.872, 4.445, 17.337], [6.616, 1.272, 17.428], [6.885, 7.293, 22.929], [1.308, 9.041, 24.747], [9.352, 7.21, 20.622], [9.366, 9.044, 24.692], [4.115, 5.546, 24.702], [3.082, 3.759, 19.111], [6.682, 7.084, 12.778], [7.158, 5.386, 19.527], [1.208, 9.838, 14.324], [6.397, 5.433, 16.311], [9.218, 6.085, 16.344], [4.066, 2.384, 16.653], [8.549, 8.962, 16.78], [0.513, 3.1, 16.312], [8.546, 3.455, 16.113], [5.482, 5.79, 20.476], [6.004, 10.142, 15.094], [2.37, 4.16, 13.803], [8.448, 0.357, 17.018]]}, "structure_after_r2SCAN": {"cell_angstrom": [10.5, 10.5, 30.0], "elements": "O O Si O O O O Si Si O O Si O O O Si O O Si Si Si O O Si O O O Si O O Si Si O O O O O Si Si O O O Si Si O O Si O O Si O O O O O O O O O Si O Si Si O O O O Si Si O O Si Hf O O O Hf Hf O O O Hf O Hf O Hf Hf O O Hf Hf O O O O Hf O O O O Hf Hf O Hf Hf O O O O O O O O O Hf Hf Hf Hf O O O O O Hf O O Hf O O O O Hf O O O Hf Hf O O O Hf O O O Cs Mg Cs Cs O Cs O O O O Cs Cs Mg", "tags": "1000101110101100011011011111001100111011010100010001010111100101000010001122121211112122222221222112121221121122111212221221111111121222112212211111111111111", "positions_angstrom": [[1.672, 1.479, 12.744], [0.514, 7.755, 8.044], [7.578, 5.099, 6.082], [5.448, 2.96, 7.437], [8.362, 9.404, 9.962], [6.96, 9.418, 5.865], [9.47, 7.937, 11.89], [9.626, 3.704, 12.74], [2.662, 0.539, 9.544], [1.35, 4.02, 5.498], [4.049, 8.948, 13.121], [0.034, 3.964, 6.482], [1.355, 1.396, 9.984], [5.644, 9.847, 11.236], [3.249, 5.728, 5.728], [6.077, 6.374, 8.336], [7.47, 6.648, 5.509], [10.011, 6.227, 9.92], [0.706, 1.417, 11.524], [3.808, 7.034, 6.492], [6.468, 3.224, 13.092], [8.063, 3.418, 12.946], [5.039, 7.69, 5.664], [10.357, 2.947, 15.712], [1.391, 6.848, 11.729], [10.358, 3.52, 14.156], [10.188, 2.743, 11.564], [5.066, 4.905, 10.716], [6.71, 7.757, 7.769], [0.316, 5.029, 7.674], [7.964, 0.335, 9.242], [4.091, 9.335, 11.607], [4.504, 6.445, 7.866], [2.979, 3.756, 7.569], [10.065, 1.391, 15.814], [3.237, 0.025, 10.945], [9.782, 5.313, 12.36], [4.164, 3.02, 8.394], [10.291, 6.566, 11.487], [10.312, -0.016, 11.528], [4.05, 3.232, 5.246], [2.068, 6.182, 9.346], [5.555, 2.891, 5.83], [9.087, 9.47, 11.44], [9.461, 0.794, 8.676], [3.743, 1.508, 8.802], [9.966, 0.881, 7.147], [7.421, 1.235, 10.479], [0.534, 10.145, 6.834], [2.902, 4.169, 5.978], [2.411, 9.718, 8.574], [6.008, 6.015, 9.931], [6.595, 4.036, 5.318], [5.875, 4.238, 11.917], [0.008, 2.388, 6.87], [6.155, 1.624, 12.712], [7.894, 10.035, 12.448], [3.743, 5.611, 11.354], [3.622, 8.043, 10.649], [0.559, 6.25, 8.685], [9.084, 4.483, 5.917], [6.7, 0.464, 11.727], [1.488, 8.949, 7.488], [4.55, 3.786, 9.726], [8.576, 0.774, 6.337], [6.12, 1.372, 5.655], [6.996, 5.216, 7.618], [7.029, 0.372, 6.591], [2.707, 6.727, 10.746], [2.605, 8.134, 6.602], [6.599, 0.377, 8.216], [6.583, 7.89, 6.145], [2.735, 2.374, 20.127], [3.925, 9.522, 21.539], [7.613, 5.997, 25.207], [2.694, 0.749, 23.401], [5.554, 4.336, 20.94], [3.805, 9.496, 23.683], [9.528, 4.358, 19.343], [10.471, 4.247, 23.202], [5.874, 3.614, 14.488], [2.817, 5.873, 19.809], [9.756, 1.381, 19.314], [10.655, 4.227, 21.092], [5.171, 2.499, 25.171], [2.868, 9.486, 19.348], [1.219, 0.745, 24.788], [5.224, 0.749, 23.207], [10.42, 2.498, 25.162], [3.808, 2.498, 23.692], [9.055, 5.996, 23.679], [10.418, 6.001, 25.158], [7.614, 9.492, 25.207], [6.378, 9.459, 20.7], [2.362, 2.497, 25.215], [6.47, 0.743, 24.792], [5.222, 4.246, 23.208], [1.812, 6.252, 18.146], [4.138, 0.804, 19.413], [7.94, 4.244, 23.4], [5.295, 7.818, 21.101], [6.468, 7.744, 24.785], [1.3, 2.547, 21.502], [6.469, 4.245, 24.793], [9.057, 2.496, 23.685], [9.275, 5.879, 21.595], [4.065, 5.948, 21.552], [2.691, 4.247, 23.402], [6.906, 4.351, 19.35], [9.632, 9.539, 21.514], [10.469, 7.745, 23.196], [7.941, 0.745, 23.398], [1.279, 5.972, 21.097], [1.289, 8.389, 19.943], [8.069, 2.649, 19.474], [1.216, 4.246, 24.79], [10.787, 8.01, 17.915], [3.805, 5.998, 23.685], [2.361, 5.999, 25.209], [10.473, 0.75, 23.2], [9.413, 7.322, 19.367], [5.219, 7.744, 23.201], [7.614, 2.493, 25.211], [5.362, 0.608, 21.062], [9.227, 2.578, 21.5], [1.717, 0.561, 20.055], [10.489, 0.874, 21.062], [6.517, 2.28, 20.786], [4.067, 2.469, 21.578], [3.991, 7.666, 19.518], [2.084, 9.196, 17.62], [1.216, 7.746, 24.782], [1.582, 3.968, 19.418], [2.688, 7.747, 23.39], [5.171, 9.494, 25.158], [9.055, 9.495, 23.677], [10.88, 4.773, 17.718], [7.56, 1.617, 17.928], [7.939, 7.746, 23.39], [2.363, 9.493, 25.207], [10.365, 7.648, 21.087], [10.42, 9.497, 25.153], [5.169, 5.999, 25.163], [4.076, 4.205, 19.583], [6.414, 7.209, 12.924], [8.168, 5.842, 19.934], [1.478, 9.766, 14.597], [7.419, 5.7, 16.365], [10.176, 6.425, 16.835], [4.955, 2.762, 17.111], [9.623, 9.333, 17.173], [1.28, 3.505, 16.374], [9.337, 3.795, 16.656], [6.5, 6.24, 20.917], [7.23, 10.635, 15.394], [2.863, 3.797, 13.764], [9.397, 0.706, 17.538]]}, "run_times": ["melt and quench of 2 cells with the learned potential PET-MAD, 64 runs (157 atoms): 2,923 to 5,324 s each on 4 vCPUs (AMD EPYC, Intel Xeon).", "r²SCAN relaxation, 126 runs (157 atoms): 111 to 1,093 s each on 16 vCPUs (AMD EPYC, Intel Xeon).", "HSE06 single point, 4 runs (157 atoms): 379 to 848 s each on 16 vCPUs (AMD EPYC, Intel Xeon)."]}